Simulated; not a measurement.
{"formula": "MgZnSeS", "space_group": "R3m", "property": "point defect", "of": {"defect": "Zn vacancy"}, "method": {"name": "HSE06 supercell at one k-point, with the atoms held where r²SCAN left them after a search in PBEsol, and corrected for its size", "program": "VASP 6.6.1, with our DFT code for the band gap and the permittivities, and pydefect 0.10.1 for the correction", "known_error": "This sort of defect wasn't checked systematically, but donors' levels deeper than 0.1 eV were 0.3 eV from measured ones on average, and anion vacancies' 0.5 eV; it binds localised holes less deeply than our study in r²SCAN, by up to 2 eV in the widest gaps."}, "notes": ["Charges from +4 to −2 were calculated, in a supercell of 48 atoms whose images lie 10.6 Å apart. There, at one mean-value k-point, away from Γ, VASP relaxed 41 defect structures with PBEsol, and then, with r²SCAN, the best at each charge that the defect held. A relaxation stops, often at its first step in the second functional, once it is predicted to gain under 4 meV more in the first or 8 meV in the second, and that gain is counted. One that runs out of steps may have up to 50 meV left. The size correction (after Kumagai and Oba) uses a static permittivity of 7.6 to 7.9 by axis.", "VASP then ran HSE06 on six of the defect's structures and on the perfect cell, with the atoms held. Those are the states that were stable in r²SCAN or might become so, and the hybrid hasn't tested any other charge. The valence-band top is the perfect cell's highest level, moved by r²SCAN's step from its k-point to the true top, and the gap of 3.0 eV is HSE06's by our DFT code.", "At a charge of 0 or above, the vacancy's holes can bond the anions around it in many ways. So further starting structures brought those anions together, or moved one towards the empty site. The most promising new structures, if any, were also relaxed in r²SCAN, and count where it finds them clearly lower. A still lower one isn't ruled out.", "The remaining notes are on the crystal's structure and ground state.", "The gap in r²SCAN is typically 20 to 30% too narrow, by our tests."], "caution": "Some of these results are doubtful; see the notes after them.", "values": {"host_band_gap_eV": 3.02, "stable_charges": [2, 0, -1, -2], "further_charges_may_be_stable": true, "transition_levels": [{"charges": "+2/0", "above_valence_band_eV": 0.59, "below_conduction_band_eV": 2.43}, {"charges": "0/-1", "above_valence_band_eV": 1.02, "below_conduction_band_eV": 2.0}, {"charges": "-1/-2", "above_valence_band_eV": 1.14, "below_conduction_band_eV": 1.88}]}, "structure": {"cell": {"a": 4.011, "c": 19.619}, "sites": [["Mg", "3a", 0, 0, 0], ["Zn", "3a", 0, 0, 0.4923], ["Se", "3a", 0, 0, 0.8683], ["S", "3a", 0, 0, 0.3731]], "relaxed_in": "r²SCAN", "starting_structure": "a calculated one from the Alexandria database"}, "ground_state": {"method": "r²SCAN", "program": "our DFT code", "energy_above_hull_meV_per_atom": 26, "magnetic_order": "none"}, "notes_on_the_results": {"notes": ["As the Fermi level rises through the gap, the defect's charge goes from +2 to 0, then −1, then −2. (+2/0) lies 0.59 eV above the valence-band top and 2.43 eV below the conduction-band bottom. It takes more than one electron at once, and there the charge +1 lies at most 0.59 eV higher (which is what a free hole adds to the charge of 0), so the size of any negative U isn't known. (0/−1) lies 1.02 eV above the valence-band top and 2.00 eV below the conduction-band bottom. (−1/−2) lies 1.14 eV above the valence-band top and 1.88 eV below the conduction-band bottom.", "Counting from the valence-band top, the study from r²SCAN's energies, in the same gap, has (+2/−1) unsettled at 0.52 eV; (−1/−2) at 1.54 eV. That study's energy at a charge of −1 isn't plain r²SCAN's, whose self-interaction tends to spread a carrier. The trapped hole's energy is taken from its orbital, as calculated in the same structure without that carrier.", "At a charge of −2, its nearest S (at first 2.34 Å away) moves about 0.05 Å outwards, and its 3 nearest Se (at first 2.46 Å away) move about 0.1 Å inwards. At a charge of −1, with one unpaired electron and 65% of the atoms' spin on one Se, its nearest S (at first 2.34 Å away) moves by under 0.05 Å on average, and its 3 nearest Se (at first 2.46 Å away) move by up to 0.2 Å outwards and 0.2 Å inwards. At a charge of 0, its nearest S (at first 2.34 Å away) moves about 0.05 Å outwards, and its 3 nearest Se (at first 2.46 Å away) move by up to 0.6 Å inwards, and two Se have formed a bond of 2.43 Å. At a charge of +2, one Se atom nearby moves 3.0 Å, into the empty site, and then has 1 S at 2.49 Å and 2 Se at 2.56 Å.", "With self-interaction taken out, the study in r²SCAN traps a hole 1.54 eV from the valence-band top, at a charge of −1. Methods can differ by half an eV or more on such a carrier, even on one structure.", "At a charge of +2 it has in effect become Se on Zn's site beside a vacancy of Se. No barrier to that change was calculated, so a plain vacancy may persist, with other levels. Only the nearest neighbours are listed, so longer bonds may be left out.", "The charge −1 is stable by only 0.06 eV, which is within this method's error, so it may not be stable at all. HSE06 often makes so wide a gap too narrow, by a few tenths of an eV or, in the widest, by over 2 eV, so levels may lie further from one edge or both than is given, and one just inside the true gap may be missed."]}, "run_times": {"this_property": ["Our DFT code, r²SCAN single point (4 atoms, 108 k-points): 4 s on 4 vCPUs (AMD EPYC).", "Our DFT code, HSE06 single point (4 atoms, 108 k-points): 11 s on 16 vCPUs (AMD EPYC).", "Our DFT code, r²SCAN single point with band energies (4 atoms, 196 k-points, bands at 4 k-points): 5 s on 4 vCPUs (AMD EPYC).", "Our DFT code, r²SCAN DFPT Γ-point phonons, permittivity and Born charges with their ground state (4 atoms, 196 k-points, further k-points of its own for the field's response): 27 s on 4 vCPUs (AMD EPYC).", "pydefect, finite-size charge corrections, 53 runs: 1 to 4 s each on 4 vCPUs (AMD EPYC), summing to 2.2 min.", "Its runs, timed or not, include those on the perfect crystal, and the semilocal search for the defect's structures."]}}